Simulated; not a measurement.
{"formula": "Cu2PdGe", "space_group": "I-4m2", "property": "plasma frequency and Fermi velocity", "method": {"name": "r²SCAN", "program": "The DFT code and BoltzTraP2 26.3.1", "known_error": "In our tests on 28 metals, its plasma frequencies missed the measured ones by 13% in the median and were mostly too high, most of all in the magnets Fe and FeSn, at 1.7 and 2.6 times the measured."}, "notes": ["BoltzTraP2 interpolated the bands from 593 irreducible k-points. The sums over the Fermi surface are at 300 K, without spin–orbit coupling. The plasma frequency is Drude's, unscreened. All electrons are taken to have one mean free path λ, which isn't calculated. Correlations that make electrons heavier are left out."], "structure": {"cell": {"a": 3.749, "c": 7.505}, "sites": [["Cu", "2a", 0, 0, 0], ["Cu", "2c", 0, 0.5, 0.25], ["Pd", "2b", 0, 0, 0.5], ["Ge", "2d", 0, 0.5, 0.75]], "relaxed_in": "r²SCAN", "starting_structure": "a calculated one from the Alexandria database"}, "values": {"plasma_frequency_eV": 6.81, "rms_fermi_velocity_1e5_m_per_s": 7.71, "resistivity_times_mean_free_path_1e-16_ohm_m2": 8.46, "lowest_plasma_frequency_eV": 6.66, "highest_plasma_frequency_eV": 7.1, "resistivity_times_mean_free_path_along_best_axis_1e-16_ohm_m2": 8.19, "resistivity_times_mean_free_path_along_worst_axis_1e-16_ohm_m2": 8.61}, "ground_state": {"method": "r²SCAN", "program": "dft", "energy_above_hull_meV_per_atom": 77, "magnetic_order": "none"}, "notes_on_the_results": {"notes": ["The plasma frequency is 6.66 eV in the ab plane and 7.10 along c, with a root mean square of 6.81. On their own k-mesh, these sums have 0.39 states per eV and atom at the Fermi level.", "The resistivity times λ is 8.61 × 10⁻¹⁶ Ω m² in the ab plane and 8.19 along c, with a harmonic mean of 8.46.", "The remaining notes are on the crystal's structure and ground state.", "The crystal's relaxation began in space group Imm2 with 4 atoms in the primitive cell, and ended within 0.03 Å of the higher symmetry of space group I-4m2."]}, "run_times": {"this_property": ["r²SCAN single point with band energies, 3 runs (4 atoms, 864 k-points): from 14 s (bands at 258 k-points) to 23 s (bands at 320 k-points) on 4 vCPUs (AMD EPYC), summing to 59 s.", "BoltzTraP2, band interpolation and Boltzmann transport, 2 runs (4 atoms, 3 bands): 10 s (258 irreducible k-points) and 11 s (593 irreducible k-points) on 4 vCPUs (AMD EPYC).", "Together these used 5.3 vCPU-minutes."]}}